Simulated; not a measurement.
{"formula": "Cs2WF6", "space_group": "P-3m1", "property": "magnetocrystalline anisotropy and orbital moments", "method": {"name": "r²SCAN with spin–orbit coupling", "program": "dft", "known_error": "Our tests hardly cover such a crystal, and so don't give its error."}, "notes": ["These values belong to the calculated collinear order, which may well not be the real one, and another order would have others.", "With 4d and 5d ions we have set three insulators against measurements, whose sizes are uncertain by a factor of two or three. For SrRu₂O₆ and NaOsO₃ r²SCAN gave the measured easy axis, but a smaller size, by up to about five times, or fifteen with canting left out. For (NH₄)₂ReF₆, with rubidium standing in for its ammonium, it gave about twice the size that a powder's susceptibility suggests, and the other sign.", "The finest k-mesh has 384 points, with a smearing of 0.05 eV.", "The anisotropy is for 0 K, and includes the dipolar energy.", "The remaining notes are on the crystal's structure and ground state.", "The gap in r²SCAN+U may be too narrow, but a U on Mo or W can also open a gap in a crystal that is really a metal.", "The magnetic orders were compared without spin–orbit coupling, which is strong on W, and can change which is lowest.", "r²SCAN+U can choose the wrong magnetic order, or give one to a crystal that really has none."], "caution": "Some of these results are doubtful; see the notes after them.", "values": {"anisotropy_constant_MJ_per_m3": -25.1, "anisotropy_energy_meV_per_magnetic_atom": -27, "easy_plane_at_right_angles_to": "c", "direction_is_clear_of_the_known_error": null, "spin_magnetisation_T": 0.14}, "structure": {"cell": {"a": 6.288, "c": 5.029}, "sites": [["Cs", "2d", "1/3", "2/3", 0.2978], ["W", "1a", 0, 0, 0], ["F", "6i", 0.15, 0.85, 0.7765]], "relaxed_in": "r²SCAN+U (U = 3 eV on W)", "starting_structure": "a calculated one, made by putting other elements into a structure from the Materials Project or the Crystallography Open Database and relaxing it with the learned potential PET-OMat"}, "ground_state": {"method": "r²SCAN+U", "program": "dft", "energy_above_hull_meV_per_atom": 0, "magnetic_order": "ferromagnetic", "kind_of_order_is_decided_in_this_method": false}, "notes_on_the_results": {"notes": ["Its anisotropy is larger than any that has been measured without f electrons, so it is probably much too high.", "These values may be far off, even in sign, since it is an insulator whose W has 2 of one spin's d orbitals, and none of the other's, over 80% full.", "The anisotropy is from self-consistent runs with spin–orbit coupling, since second variation fails for it. In r²SCAN, without the coupling, the spin moments within atomic spheres are W 0.93, F 0.04 μB. This calculation leaves out the U, so its moments and gap differ from the ground state's. Without spin–orbit coupling, and on a rough k-mesh, the gap is about 0.6 eV. With the coupling, the narrowest in the self-consistent runs is 0.55 eV.", "The spins come out lying in the plane at right angles to c. Along c they cost 26.94 meV per magnetic atom more, so K = −25.07 MJ/m³.", "No orbital moments are given, since they come from second variation, which fails for this crystal.", "The anisotropy field 2|K|/M would be 465.4 T, but no field, magnetic hardness or energy product is given as a value where μ₀M is under 0.2 T.", "The remaining notes are on the crystal's structure and ground state.", "The lowest calculated mixture of competing phases rests on the fitted energy of W, with which that metal's compounds are usually off by 0.1 eV for each of its atoms, and seldom by over 0.3. Alloys and other metal-rich compounds of W are left out in r²SCAN+U, and one of them might lower the mixture.", "The magnetic order is undecided, since the lowest states are too close to rank with confidence."]}, "run_times": {"this_property": ["r²SCAN single point with force-theorem magnetic anisotropy, stopped by an error (9 atoms, 80 k-points, spin-polarised): 9 s on 16 vCPUs (AMD EPYC).", "r²SCAN single point, 2 runs (9 atoms, spin-polarised): 6 s (80 k-points) and 8 s (150 k-points) on 4 vCPUs (AMD EPYC).", "pymatgen, Ewald sums of magnetic dipoles: 1 s on 4 vCPUs (AMD EPYC).", "r²SCAN+SOC single point, 4 runs (9 atoms): from 12 s (150 k-points) to 1.8 min (384 k-points) on 16 vCPUs, summing to 3.3 min.", "Together these used 56 vCPU-minutes."]}}